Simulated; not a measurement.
{"formula": "NH4CrF4", "space_group": "P4_2/mbc", "property": "orbital make-up of the electronic states", "method": {"name": "r²SCAN+U+rVV10 (U = 1 eV on Cr), with Löwdin's projections of the states", "program": "our DFT code", "known_error": "In our tests on eleven compounds of Cr to Ni, VASP's U, which acts on other orbitals than our DFT code's, gave the d states 1 to 9 points more of the valence edge, in one made the lowest empty state another band's, and moved the d states' centre up by up to 0.4 eV and the anion's p down by up to 0.6 in the five where those were compared, while another choice of orbitals often changes a share by 10 to 60% of itself."}, "notes": ["Our DFT code projects the states on free atoms' orbitals, made orthogonal by Löwdin's method, and our own script averages over energy, so counts and shares are approximate.", "A shell's centre is the mean energy of the middle 80% of its filled states, over all its element's atoms, and its marks are the means around their 10% and 90% points. Its count includes its share of the bonds, so a formally empty shell has one too.", "What a shell has below the lowest energy that is counted, as in the 2s bands of N, O and F, is left out, so its count can be short.", "Energies are from the valence-band top, and states are counted down to −12 eV. A shell may have gaps between its marks, so its centre is a mean and needn't be a level. Weight in a distant band can pull a mark far out, and the centre too.", "The U lowers the filled states of the shell that it acts on and raises the empty ones, so these figures depend on its size.", "The shares of the highest filled and the lowest empty state are means over any states that are degenerate with them. Those within 0.3 eV can differ, since a flatter band nearby can outweigh that state.", "The rest of the states lies in shells that aren't named, such as most elements' outer s, or in no orbital, as between the atoms. Most metals' empty p shells aren't projected on, so their neighbours' counts and shares take in part of that weight.", "The remaining notes are on the crystal's structure and ground state.", "In our tests on five chlorides and bromides, the gap in r²SCAN with a U was up to 1.5 eV too narrow. We have tested no fluoride, whose gap may be several eV too narrow.", "r²SCAN+U+rVV10 can choose the wrong magnetic order, or give one to a crystal that really has none."], "values": {"filled_shells": {"N 2p": {"electrons_per_atom": 4.2, "centre_eV": -7.29, "lower_mark_eV": -7.7, "upper_mark_eV": -5.7}, "H 1s": {"electrons_per_atom": 0.4, "centre_eV": -7.31, "lower_mark_eV": -7.7, "upper_mark_eV": -6.8}, "Cr 3d": {"electrons_per_atom": 3.9, "centre_eV": -2.02, "lower_mark_eV": -5.4, "upper_mark_eV": 0.0}, "F 2p": {"electrons_per_atom": 5.6, "centre_eV": -3.55, "lower_mark_eV": -5.6, "upper_mark_eV": -2.1}}, "shares_within_0.3_eV_of_the_valence_band_top_percent": {"Cr 3d": 68, "F 2p": 28, "the rest": 3}, "shares_within_0.3_eV_of_the_conduction_band_bottom_percent": {"Cr 3d": 84, "F 2p": 5, "the rest": 10}, "shares_of_the_highest_filled_state_percent": {"Cr 3d": 66, "F 2p": 31, "the rest": 3}, "shares_of_the_lowest_empty_state_percent": {"Cr 3d": 86, "F 2p": 3, "the rest": 11}}, "structure": {"cell": {"a": 5.187, "c": 12.849}, "sites": [["N", "4b", 0, 0, 0.25], ["H", "16i", 0.0017, 0.1634, 0.2045], ["Cr", "4c", 0, 0.5, 0], ["F", "8f", 0, 0.5, 0.1468], ["F", "8h", 0.1788, 0.179, 0]], "relaxed_in": "r²SCAN+U+rVV10 (U = 1 eV on Cr)", "starting_structure": "a guess, made by putting other elements into another crystal's structure, and relaxing or resizing it with learned potentials"}, "ground_state": {"method": "r²SCAN+U+rVV10", "program": "our DFT code", "energy_above_hull_meV_per_atom": 0, "magnetic_order": "antiferromagnetic"}, "run_times": {"this_property": ["Our DFT code, r²SCAN+U+rVV10 single point with density of states (40 atoms, 75 k-points, 605-point k-mesh for the density of states, spin-polarised): 1.9 min on 16 vCPUs (Intel Xeon)."]}}